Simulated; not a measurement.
{"formula": "Zr2Pd3Pt3", "space_group": "Pmmm", "property": "optical response and colour of a metal", "method": {"name": "r²SCAN", "program": "dft", "known_error": "In our tests on 21 metals, its reflectance near 633 nm missed the measured one by 4 percentage points in the median, but by 19 to 28 in copper, TiN and AuAl₂, and in an earlier test by 38 in VN."}, "notes": ["The spectrum is that of independent particles, without local fields or spin–orbit coupling. The free electrons' damping isn't calculated, but taken as 0.1 eV. The transitions between bands are smeared by 0.1 eV, and their lifetimes, which would smooth peaks and dips, are left out.", "A reflectance is a flat surface's at normal incidence, and the colour is that of its mirror reflection in daylight. They and ε are means over polarisations. The film is free-standing and has that mean ε, and the sunlight is AM1.5G. The sphere is far smaller than the wavelength, and a value for a range is a mean over photon energy.", "The lowest plasmon is taken as the first energy at which ε₁ rises through zero with an ε₂ under 2, or under 5 if that zero is sharp. The strongest peak of energy loss can lie far higher. Over 8 eV ε₁ often grazes zero, so the plasmon can be many eV wide, and another zero could have counted. Its energy hasn't been tested against measurement."], "structure": {"cell": {"a": 4.011, "b": 4.034, "c": 7.969}, "sites": [["Zr", "2q", 0, 0, 0.2507], ["Pd", "1e", 0, 0.5, 0], ["Pd", "2t", 0.5, 0.5, 0.2492], ["Pt", "1b", 0.5, 0, 0], ["Pt", "1d", 0.5, 0, 0.5], ["Pt", "1g", 0, 0.5, 0.5]], "relaxed_in": "r²SCAN", "starting_structure": "a calculated one from the Alexandria database"}, "values": {"unscreened_plasma_energy_of_free_electrons_eV": 2.08, "least_unscreened_plasma_energy_over_polarisations_eV": 1.86, "polarisation_of_plasmon_and_onset": "along c", "lowest_plasmon_eV": 12.46, "interband_onset_eV": null, "reflectance_percent": {"450 nm": 65, "550 nm": 63, "633 nm": 62, "650 nm": 61}, "permittivity_at_633_nm": {"ε1": 31, "ε2": 44}, "interband_ε2": {"0.5 eV": 7.3, "0.75 eV": 6.5, "1 eV": 10, "1.25 eV": 15, "1.5 eV": 21, "2 eV": 45, "3 eV": 25, "5 eV": 9.3}, "colour_CIELAB": {"L*": 83, "a*": 0, "b*": -1, "C*": 1}, "sunlight_absorbed_by_an_opaque_piece_percent": 43, "daylight_through_a_10_nm_film_percent": 8, "width_of_hyperbolic_range_eV": 0.0, "absorption_of_a_small_sphere_in_water_um2_per_um3": {"400 to 700 nm": 6.6, "700 to 1350 nm": 1.3}, "mean_interband_ε2_from_800_to_2500_nm": 12}, "ground_state": {"method": "r²SCAN", "program": "dft", "energy_above_hull_meV_per_atom": 3, "magnetic_order": "none"}, "notes_on_the_results": {"notes": ["The free electrons' plasma energy is 2.08 eV (2.0 along a, 1.9 along b and 2.4 along c). The plasmon is given for light polarised along c, where the crystal conducts best. That polarisation's ε₁ first rises through zero at 0.43 eV, but with an ε₂ of 14 that is too damped to count as a plasmon. The lowest zero that is sharp, or has little loss, is the plasmon at 12.46 eV.", "Up to 8 eV, the mean ε₂ of the transitions between bands has a local peak of 47 at 2.1 eV. For light polarised along c, the ε₂ of the transitions between bands is already over 1 at 0.3 eV, the lowest energy that is looked at, so no onset is given. A clear window, in which it stays under 1 just above the plasmon, is looked for only where the plasmon lies under 5 eV.", "The absorption of a small sphere of it in water has no strong, clear peak between 0.5 and 5 eV, but rises to 52 μm² per μm³ by 5 eV. The sphere's plasmon needs ε₁ near −3.5 and a small ε₂.", "From 2.44 eV to 2.74 eV, ε₁ is negative for one polarisation and positive for another, and that is the widest of several such stretches. But to count as hyperbolic it has to be larger in size than ε₂ in both, and no such range is 0.05 eV wide. Within that stretch it comes nearest at 2.56 eV, where ε is 4.9 + 40i along a, 5.8 + 36i along b and −6.2 + 39i along c."]}, "run_times": {"this_property": ["r²SCAN single point with independent-particle optics (8 atoms, 448 k-points, 224-point k-mesh for the optics, 148 bands, k·p interpolation between the k-points): 2.5 min on 4 vCPUs (AMD EPYC)."]}}